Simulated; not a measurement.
{"formula": "CuBr", "space_group": "F-43m", "property": "the gap and the moments in a hybrid functional", "method": {"name": "a hybrid functional, starting from the crystal as relaxed in r²SCAN", "program": "dft", "settings": {"hybrid": "r2SCANh"}, "run_in": "r²SCANh", "as_run": ["The DFT code calculated the crystal as relaxed in r²SCAN, with no atom moved, in r²SCANh, which has 10% exact exchange at every range, with the rest of exchange and correlation from r²SCAN."], "in_general": "Bands and any moments are made self-consistent in the hybrid from the ground state's magnetic order, with atoms held and without spin–orbit coupling. The less a crystal screens, the more exact exchange it needs. In our tests against 125 nonmagnetic solids' measured gaps, HSE06 was mostly nearer where PBE0 gave under 5 eV, which averaged 0.5 too wide. PBE0 was nearer above. Beyond 6.5 eV both fell short. The DFT code gives the levels and the moments, and our own scripts find the band edges among them."}, "notes": ["The DFT code calculated the crystal as relaxed in r²SCAN, with no atom moved, in r²SCANh, which has 10% exact exchange at every range, with the rest of exchange and correlation from r²SCAN."], "values": {"band_gap_by_r²SCANh_in_eV": 1.8}, "structure": {"cell": {"a": 5.656}, "sites": [["Cu", "4a", 0, 0, 0], ["Br", "4c", 0.25, 0.25, 0.25]], "relaxed_in": "r²SCAN", "starting_structure": "a measured one from the Crystallography Open Database"}, "notes_on_the_results": {"notes": ["Band gap (r²SCANh): 1.80 eV, direct, at Γ. r²SCAN's own gap is 0.90 eV, and direct."]}, "run_times": {"this_calculation": ["r²SCANh single point (2 atoms, 7×7×7 k-mesh): 12 s on 16 vCPUs (Intel Xeon)."]}}